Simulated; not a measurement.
{"formula": "Rh6BSb2", "space_group": "C2/m", "property": "Bader charges", "method": {"name": "r²SCAN, with Bader's analysis of the density", "program": "our DFT code", "known_error": "In our tests on over 100 crystals, our DFT code's and VASP's mean charges of an element differed by 0.01 e in the median, and by about 0.3 e at most, in perchlorates, where our DFT code's match a calculation with all the electrons."}, "notes": ["A Bader charge is not an oxidation state: in a salt it's usually smaller, and in an alloy it also counts how the atoms share the space.", "Our own script averages the atoms' charges, and gives any maximum of the density on a bond between two like atoms of a non-metal or metalloid to those atoms.", "Electrons between the atoms, as in an electride, count as an atom's unless the density has a maximum there.", "The values leave out spin–orbit coupling."], "structure": {"cell": {"a": 9.858, "b": 5.684, "c": 5.687, "beta": 125.01}, "sites": [["Rh", "4i", 0.2541, 0, 0.1997], ["Rh", "8j", 0.0255, 0.2551, 0.2806], ["B", "2a", 0, 0, 0], ["Sb", "4i", 0.2492, 0, 0.7401]], "relaxed_in": "r²SCAN", "starting_structure": "a calculated one from the Alexandria database"}, "values": {"mean_charges_e": {"Rh": -0.27, "B": 0.21, "Sb": 0.72}, "mean_basin_volumes_Å3": {"Rh": 15.4, "B": 5.7, "Sb": 16.4}}, "ground_state": {"method": "r²SCAN", "program": "our DFT code", "energy_above_hull_meV_per_atom": 0, "magnetic_order": "none"}, "run_times": {"this_property": ["Our DFT code, r²SCAN single point with Bader charges (9 atoms, 700 k-points): 9 s on 16 vCPUs (AMD EPYC)."]}}